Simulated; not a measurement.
{"formula": "LiPaAsN", "space_group": "P4/nmm", "property": "Bader charges", "method": {"name": "r²SCAN, with Bader's analysis of the density", "program": "our DFT code", "known_error": "In our tests on over 100 crystals, our DFT code's and VASP's mean charges of an element differed by 0.01 e in the median, and by about 0.3 e at most, in perchlorates, where our DFT code's match a calculation with all the electrons."}, "notes": ["A Bader charge is not an oxidation state: in a salt it's usually smaller, and in an alloy it also counts how the atoms share the space.", "Our own script averages the atoms' charges, and gives any maximum of the density on a bond between two like atoms of a non-metal or metalloid to those atoms.", "The values leave out spin–orbit coupling.", "The remaining notes are on the crystal's structure and ground state.", "Few compounds of Pa have been made, so a missing competing phase is likelier than usual.", "The ground state's two gaps alone don't show whether spin–orbit coupling has inverted the bands."], "caution": "The crystal's structure or ground state is in some doubt; see the notes after the results.", "values": {"mean_charges_e": {"Li": 0.85, "Pa": 2.38, "As": -1.71, "N": -1.52}, "mean_basin_volumes_Å3": {"Li": 3.5, "Pa": 18.1, "As": 33.5, "N": 11.2}}, "structure": {"origin_choice": 2, "cell": {"a": 3.872, "c": 8.85}, "sites": [["Li", "2a", 0.75, 0.25, 0], ["Pa", "2c", 0.25, 0.25, 0.3634], ["As", "2c", 0.25, 0.25, 0.8082], ["N", "2b", 0.75, 0.25, 0.5]], "relaxed_in": "r²SCAN", "starting_structure": "a calculated one from the Alexandria database"}, "ground_state": {"method": "r²SCAN", "program": "our DFT code", "energy_above_hull_meV_per_atom": 0, "magnetic_order": "none"}, "notes_on_the_results": {"notes": ["The remaining notes are on the crystal's structure and ground state.", "In r²SCAN, a gap as narrow as this crystal's is often half the real one, or less."]}, "run_times": {"this_property": ["Our DFT code, r²SCAN single point with Bader charges (8 atoms, 294 k-points): 13 s on 4 vCPUs (Intel Xeon)."]}}